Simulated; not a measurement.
{"material": "NbCo₂ on ZnO(0001)", "family": "contacts to zinc oxide and gallium oxide", "design": {"semiconductor": "ZnO", "face": "(0001)", "contact": "NbCo2"}, "name": "NbCo₂ on ZnO(0001)", "semiconductor": "ZnO", "semiconductor_face": "(0001)", "contact": "NbCo2", "contact_structure": "relaxed from COD 1525052", "contact_space_group": "Fd-3m", "spin": "parallel moments", "terminating_element": null, "segregated_element": null, "method": "Periodic cells of alternating semiconductor and contact, each with two interfaces and its own orientation of the contact, which takes the strain. The learned potential PET-MAD chose each cell's endings and arrangement. Our DFT code then relaxed all but the semiconductor's middle in r²SCAN (PAW, 480 eV). A barrier joins r²SCAN's Fermi level to the bulk's HSE06 band edges through the electrostatic potential in that middle, with spin–orbit coupling in the valence edge. It is the named face's, and the interface energy is the mean of that face's and the opposite one's. The interface energy is against the bulk semiconductor and the strained contact, whose strain energy is the learned potential's, at the chemical potentials given, which are in the middle of any range that is left free, and against the pure element for any added atoms. That with no reservoir has each cell at the potentials that favour it least, of those that the two crystals allow. A relaxation has settled once its forces are under 0.12 eV/Å and the next step promises under 0.03 eV, or once they are under 0.35 eV/Å and two steps have gained under 0.03 eV.", "check_against_measurements": {"summary": "This method failed its comparison with measurements on such contacts. Against published electron barriers of 28 contacts on ZnO and β-Ga₂O₃, it was 0.57 eV off (root mean square), and 0.28 eV too low on average. The difference between two contacts was 0.75 eV off, which is worse than the 0.25 eV of predicting none, as it makes barriers vary with the metal far more than measured ones do. Compounds and interface energies are unchecked. That comparison came before the search was made to favour stoichiometric faces, and a rerun of most of its cases was still worse than predicting none. The calculated gaps of ZnO and β-Ga₂O₃ are only 2.50 and 4.19 eV, against a measured 3.35 (as quoted in Allen's thesis, University of Canterbury, 2008) and 4.88 (as quoted by Mock et al., Physical Review B 96, 245205, 2017), so hole barriers are probably too low. So these values are this method's, and aren't known to be a real contact's.", "properties": {}}, "notes": ["on this polar face the barrier is rough, as the potential's slope in the semiconductor's middle is followed in a straight line to the face", "every interface is clean and at 0 K; the search lets the outer 3 to 4 Å of each crystal mix, which for a reactive metal can take up most or all of the contact, as that may be only 11 Å thick", "the search is short and can miss the lowest arrangement, and the barriers have no image lowering or band bending", "the k-mesh is shifted to leave out the zone's centre, so states at a band's very edge aren't sampled; a negative barrier means that the Fermi level lies in the band, and its size is rough", "VASP supplied the band edges' small steps from the k-mesh to the true extrema, and the spin–orbit shift", "in choosing the cells, any more or less O than a stoichiometric face has was priced at whichever end of the semiconductor's range of chemical potentials favours it least", "the learned potential has no spin; in r²SCAN the moments were set parallel and no other order was tried, though the real crystal may be antiferromagnetic or nonmagnetic", "the search could add or remove outer atoms, so the element that meets the contact needn't be the one that usually ends this face"], "caution": "Some of these results are doubtful; see the notes after them.", "electron_barrier_eV": -1.12, "hole_barrier_eV": 3.62, "hse06_band_gap_eV": 2.5, "interface_energy_J_per_m2": -0.65, "interface_energy_with_no_reservoir_J_per_m2": 1.1, "values_are": "means over the cells", "cells_without_a_result": 0, "barrier_standard_error_eV": 0.27, "barrier_standard_error_is": "from the 0.27 eV by which such a contact's cells usually scatter", "chemical_potentials_against_the_elements_eV": {"Zn": -1.64, "O": -1.64, "Nb": -0.13, "Co": -0.07}, "cells": [{"contact_face": "(111)", "contact_strains_percent": [3.2, 3.2], "area_angstrom2": 63.6, "formula": "Co38Nb25O64Zn56", "electron_barrier_eV": -1.12, "hole_barrier_eV": 3.62, "interface_energy_J_per_m2": -0.65, "rough_electron_barrier_at_the_opposite_face_eV": 0.14, "depth_of_the_deepest_atom_whose_bonding_differs_from_the_bulks_angstrom": 5.7, "k_mesh": [4, 4, 1], "largest_force_eV_per_angstrom": 0.619, "relaxation_settled": false, "thickest_mixed_layer_angstrom": 0.9, "contact_atoms": 63, "contact_atoms_over_3.6_angstrom_from_the_semiconductors": 29, "structure_from_the_learned_potential": {"lattice_angstrom": [[-1.619, 8.415, 0.0], [-6.478, -5.61, 0.0], [-2.853, -0.116, 35.347]], "species": ["Co", "Co", "Co", "Co", "Co", "Co", "Co", "Co", "Co", "Nb", "Nb", "Nb", "O", "Nb", "Nb", "Co", "Nb", "O", "Co", "O", "O", "O", "O", "O", "Zn", "Zn", "Zn", "O", "Zn", "Zn", "Zn", "Zn", "O", "O", "O", "O", "O", "O", "O", "Zn", "Zn", "Zn", "Zn", "Zn", "Zn", "Zn", "O", "O", "O", "O", "O", "O", "O", "Zn", "Zn", "Zn", "Zn", "Zn", "Zn", "Zn", "O", "O", "O", "O", "O", "O", "O", "Zn", "Zn", "Zn", "Zn", "Zn", "Zn", "Zn", "O", "O", "O", "O", "O", "O", "O", "Zn", "Zn", "Zn", "Zn", "Zn", "Zn", "Zn", "O", "O", "O", "O", "O", "O", "O", "Zn", "Zn", "Zn", "Zn", "Zn", "Zn", "Zn", "O", "O", "O", "O", "O", "O", "O", "Zn", "Zn", "Zn", "Zn", "Zn", "Zn", "Zn", "Zn", "Zn", "Zn", "O", "O", "O", "O", "O", "O", "O", "Zn", "Zn", "Zn", "Zn", "Nb", "O", "O", "O", "O", "O", "O", "O", "Nb", "Nb", "Nb", "Co", "Co", "Co", "Nb", "Nb", "Nb", "Co", "Co", "Co", "Co", "Co", "Co", "Co", "Co", "Co", "Nb", "Nb", "Nb", "Co", "Co", "Co", "Nb", "Nb", "Nb", "Co", "Co", "Co", "Co", "Co", "Co", "Co", "Co", "Co", "Nb", "Nb", "Nb", "Co", "Co", "Co", "Nb", "Nb", "Nb"], "cartesian_positions_angstrom": [[-1.975, 6.768, -14.86], [-2.005, 0.188, -14.731], [-3.63, 2.021, -14.494], [-2.752, -2.055, -14.722], [-5.099, 4.002, -14.423], [-6.965, -0.728, -14.357], [-5.17, -2.465, -14.401], [-1.106, 2.458, -14.294], [-6.095, 1.728, -14.232], [-5.681, -4.546, -13.019], [-4.814, -0.092, -13.14], [-2.685, 3.901, -13.081], [-2.783, -0.747, -13.125], [-7.671, 0.862, -12.472], [-3.447, -2.702, -12.4], [-6.371, -1.965, -12.24], [-2.214, 1.006, -12.191], [-0.527, -0.112, -12.167], [-5.2, 3.189, -12.033], [-3.013, 5.62, -12.159], [-3.052, 2.826, -11.517], [-4.058, 0.477, -11.331], [-3.163, -2.06, -10.46], [-1.374, 6.587, -10.383], [-4.946, -1.167, -10.307], [-6.619, -3.443, -10.252], [-1.076, 4.608, -10.202], [-1.758, 0.946, -10.229], [-6.336, 2.184, -10.073], [-1.537, -1.034, -9.943], [-5.048, 4.42, -9.938], [-3.673, 1.868, -9.887], [-4.884, -0.881, -8.325], [-1.594, 4.596, -8.294], [-6.416, -3.705, -8.269], [-6.467, 1.922, -8.117], [-4.856, 4.661, -8.056], [-3.32, 1.878, -8.024], [-1.603, -0.97, -7.992], [-6.5, 0.022, -7.573], [-1.602, 2.753, -7.554], [-6.481, -5.544, -7.506], [-3.166, 5.542, -7.508], [-4.862, -2.721, -7.535], [-3.266, -0.048, -7.503], [-4.91, 2.824, -7.338], [-4.862, -2.777, -5.576], [-6.49, -0.003, -5.603], [-3.251, -0.009, -5.54], [-4.867, 2.81, -5.422], [0.001, 0.019, -5.541], [-1.607, 2.794, -5.586], [-3.219, 5.59, -5.543], [-6.465, -3.728, -4.899], [-1.608, 4.652, -4.902], [-4.878, -0.917, -4.896], [-6.509, 1.849, -4.891], [-1.617, -0.943, -4.917], [-3.216, 1.859, -4.897], [-4.863, 4.711, -4.892], [-6.478, -3.74, -2.929], [-1.619, 4.675, -2.929], [-4.858, -0.935, -2.929], [-6.478, 1.87, -2.929], [-1.619, -0.935, -2.929], [-3.239, 1.87, -2.929], [-4.858, 4.675, -2.929], [-4.858, -2.805, -2.296], [-6.478, 0.0, -2.296], [-3.239, 0.0, -2.296], [-4.858, 2.805, -2.296], [0.0, 0.0, -2.296], [-1.619, 2.805, -2.296], [-3.239, 5.61, -2.296], [-4.858, -2.805, -0.316], [-6.478, 0.0, -0.316], [-3.239, 0.0, -0.316], [-4.858, 2.805, -0.316], [0.0, 0.0, -0.316], [-1.619, 2.805, -0.316], [-3.239, 5.61, -0.316], [-6.478, -3.74, 0.316], [-1.619, 4.675, 0.316], [-4.858, -0.935, 0.316], [-6.478, 1.87, 0.316], [-1.619, -0.935, 0.316], [-3.239, 1.87, 0.316], [-4.858, 4.675, 0.316], [-6.478, -3.74, 2.296], [-1.619, 4.675, 2.296], [-4.858, -0.935, 2.296], [-6.478, 1.87, 2.296], [-1.619, -0.935, 2.296], [-3.239, 1.87, 2.296], [-4.858, 4.675, 2.296], [-4.858, -2.805, 2.929], [-6.478, 0.0, 2.929], [-3.239, 0.0, 2.929], [-4.858, 2.805, 2.929], [0.0, 0.0, 2.929], [-1.619, 2.805, 2.929], [-3.239, 5.61, 2.929], [-4.814, -2.793, 4.91], [-6.494, -0.055, 4.926], [-3.24, 0.032, 4.953], [-4.82, 2.788, 4.93], [-0.01, 0.027, 5.072], [-1.675, 2.825, 4.892], [-3.264, 5.584, 4.933], [-6.492, -3.565, 5.427], [-1.646, 4.624, 5.697], [-4.828, -0.945, 5.525], [-6.401, 1.82, 5.425], [-1.689, -0.977, 5.459], [-3.221, 1.878, 5.64], [-4.892, 4.625, 5.563], [-6.45, -5.45, 7.289], [-6.688, -0.134, 7.637], [-3.079, 5.304, 7.63], [-6.503, -3.564, 7.457], [-4.91, -0.938, 7.534], [-3.196, 1.861, 7.654], [-4.894, 4.631, 7.604], [-1.597, -0.959, 7.699], [-6.476, 1.865, 7.505], [-1.627, 5.468, 9.07], [-3.372, 0.001, 8.288], [-4.869, 2.731, 8.3], [-4.872, -2.785, 8.249], [-1.625, 3.003, 8.146], [-2.069, 7.284, 9.688], [-3.837, 6.879, 10.342], [-0.547, 0.836, 10.342], [-4.495, 2.967, 10.27], [-4.121, 0.268, 10.242], [-1.328, 3.291, 10.208], [-5.014, -2.806, 10.248], [-6.644, 1.397, 10.399], [-2.395, 0.429, 11.265], [-5.429, 4.411, 11.296], [-7.35, -0.494, 11.009], [-2.892, 3.267, 11.408], [-4.826, -1.191, 11.376], [-7.501, 2.674, 11.619], [-6.656, -3.197, 11.714], [-5.045, 1.47, 11.756], [-3.19, 6.129, 12.191], [-2.594, 1.972, 13.422], [-4.128, 3.845, 13.434], [-4.235, -2.655, 13.31], [-0.897, 0.14, 13.475], [-5.797, -0.808, 13.435], [-7.422, 1.034, 13.415], [-1.692, 4.21, 13.299], [-3.425, -0.389, 13.282], [-6.556, 3.364, 13.604], [-4.856, 1.631, 14.75], [-6.671, -3.329, 14.708], [-3.62, 6.331, 14.982], [-2.448, 0.43, 15.266], [-5.456, 4.6, 15.307], [-7.218, -0.401, 15.22], [-7.658, 2.304, 15.732], [-2.723, 3.556, 15.712], [-4.778, -1.225, 15.625], [-3.71, 1.14, 17.104], [-5.338, -3.554, 17.125], [-2.111, 5.796, 17.042], [-2.107, -0.753, 17.29], [-5.397, 2.96, 17.017], [-6.964, -1.732, 17.176], [-1.284, 1.586, 16.964], [-4.508, 5.28, 17.341], [-6.132, 0.634, 17.138], [-7.783, 2.488, 18.597], [-3.04, 3.368, 18.598], [-4.474, -1.147, 18.353], [-5.016, 1.726, 19.012], [-6.837, -3.287, 18.981], [-3.076, 6.165, 19.086], [-2.382, 0.639, 19.46], [-5.742, 4.44, 19.395], [-7.24, -0.418, 19.273]]}, "structure_relaxed_in_r2scan": {"lattice_angstrom": [[-1.619, 8.415, 0.0], [-6.478, -5.61, 0.0], [-2.812, -0.189, 35.552]], "species": ["Co", "Co", "Co", "Co", "Co", "Co", "Co", "Co", "Co", "Nb", "Nb", "Nb", "O", "Nb", "Nb", "Co", "Nb", "O", "Co", "O", "O", "O", "O", "O", "Zn", "Zn", "Zn", "O", "Zn", "Zn", "Zn", "Zn", "O", "O", "O", "O", "O", "O", "O", "Zn", "Zn", "Zn", "Zn", "Zn", "Zn", "Zn", "O", "O", "O", "O", "O", "O", "O", "Zn", "Zn", "Zn", "Zn", "Zn", "Zn", "Zn", "O", "O", "O", "O", "O", "O", "O", "Zn", "Zn", "Zn", "Zn", "Zn", "Zn", "Zn", "O", "O", "O", "O", "O", "O", "O", "Zn", "Zn", "Zn", "Zn", "Zn", "Zn", "Zn", "O", "O", "O", "O", "O", "O", "O", "Zn", "Zn", "Zn", "Zn", "Zn", "Zn", "Zn", "O", "O", "O", "O", "O", "O", "O", "Zn", "Zn", "Zn", "Zn", "Zn", "Zn", "Zn", "Zn", "Zn", "Zn", "O", "O", "O", "O", "O", "O", "O", "Zn", "Zn", "Zn", "Zn", "Nb", "O", "O", "O", "O", "O", "O", "O", "Nb", "Nb", "Nb", "Co", "Co", "Co", "Nb", "Nb", "Nb", "Co", "Co", "Co", "Co", "Co", "Co", "Co", "Co", "Co", "Nb", "Nb", "Nb", "Co", "Co", "Co", "Nb", "Nb", "Nb", "Co", "Co", "Co", "Co", "Co", "Co", "Co", "Co", "Co", "Nb", "Nb", "Nb", "Co", "Co", "Co", "Nb", "Nb", "Nb"], "cartesian_positions_angstrom": [[-1.984, 6.798, -14.857], [-1.828, 0.251, -14.663], [-3.654, 2.043, -14.484], [-2.717, -1.975, -14.68], [-5.052, 4.071, -14.484], [-6.982, -0.681, -14.422], [-5.196, -2.394, -14.468], [-1.117, 2.539, -14.387], [-6.092, 1.796, -14.364], [-5.68, -4.484, -13.07], [-4.888, -0.002, -13.078], [-2.699, 3.953, -13.039], [-2.871, -0.723, -13.033], [-7.696, 0.911, -12.474], [-3.477, -2.656, -12.382], [-6.394, -1.94, -12.251], [-2.245, 1.018, -12.18], [-0.538, -0.044, -12.209], [-5.242, 3.098, -12.141], [-3.042, 5.652, -12.104], [-2.938, 2.876, -11.428], [-4.094, 0.531, -11.243], [-3.209, -2.088, -10.419], [-1.401, 6.619, -10.388], [-4.972, -1.149, -10.299], [-6.604, -3.452, -10.269], [-1.086, 4.635, -10.227], [-1.722, 0.908, -10.22], [-6.311, 2.14, -10.114], [-1.568, -1.065, -9.932], [-5.102, 4.373, -9.989], [-3.596, 1.866, -9.851], [-4.89, -0.888, -8.299], [-1.602, 4.601, -8.298], [-6.411, -3.711, -8.267], [-6.461, 1.909, -8.136], [-4.864, 4.631, -8.09], [-3.303, 1.876, -7.986], [-1.61, -0.984, -7.974], [-6.51, 0.017, -7.577], [-1.578, 2.762, -7.555], [-6.477, -5.559, -7.529], [-3.186, 5.525, -7.52], [-4.852, -2.735, -7.544], [-3.268, -0.057, -7.497], [-4.917, 2.811, -7.343], [-4.858, -2.785, -5.574], [-6.491, -0.006, -5.598], [-3.25, -0.016, -5.528], [-4.868, 2.804, -5.42], [0.003, 0.014, -5.549], [-1.601, 2.792, -5.579], [-3.221, 5.58, -5.544], [-6.461, -3.735, -4.903], [-1.608, 4.65, -4.904], [-4.88, -0.923, -4.9], [-6.509, 1.846, -4.894], [-1.613, -0.95, -4.924], [-3.213, 1.857, -4.902], [-4.863, 4.704, -4.894], [-6.478, -3.74, -2.929], [-1.619, 4.675, -2.929], [-4.858, -0.935, -2.929], [-6.478, 1.87, -2.929], [-1.619, -0.935, -2.929], [-3.239, 1.87, -2.929], [-4.858, 4.675, -2.929], [-4.858, -2.805, -2.296], [-6.478, 0.0, -2.296], [-3.239, 0.0, -2.296], [-4.858, 2.805, -2.296], [0.0, 0.0, -2.296], [-1.619, 2.805, -2.296], [-3.239, 5.61, -2.296], [-4.858, -2.805, -0.316], [-6.478, 0.0, -0.316], [-3.239, 0.0, -0.316], [-4.858, 2.805, -0.316], [0.0, 0.0, -0.316], [-1.619, 2.805, -0.316], [-3.239, 5.61, -0.316], [-6.478, -3.74, 0.316], [-1.619, 4.675, 0.316], [-4.858, -0.935, 0.316], [-6.478, 1.87, 0.316], [-1.619, -0.935, 0.316], [-3.239, 1.87, 0.316], [-4.858, 4.675, 0.316], [-6.478, -3.74, 2.296], [-1.619, 4.675, 2.296], [-4.858, -0.935, 2.296], [-6.478, 1.87, 2.296], [-1.619, -0.935, 2.296], [-3.239, 1.87, 2.296], [-4.858, 4.675, 2.296], [-4.858, -2.805, 2.929], [-6.478, 0.0, 2.929], [-3.239, 0.0, 2.929], [-4.858, 2.805, 2.929], [0.0, 0.0, 2.929], [-1.619, 2.805, 2.929], [-3.239, 5.61, 2.929], [-4.817, -2.784, 4.905], [-6.486, -0.041, 4.91], [-3.242, 0.046, 4.949], [-4.82, 2.791, 4.927], [-0.013, 0.046, 5.08], [-1.684, 2.848, 4.889], [-3.288, 5.611, 4.912], [-6.502, -3.544, 5.427], [-1.654, 4.656, 5.689], [-4.828, -0.932, 5.533], [-6.404, 1.827, 5.434], [-1.695, -0.965, 5.494], [-3.216, 1.892, 5.658], [-4.894, 4.632, 5.564], [-6.451, -5.443, 7.304], [-6.703, -0.139, 7.648], [-3.06, 5.285, 7.621], [-6.484, -3.551, 7.451], [-4.931, -0.944, 7.537], [-3.192, 1.843, 7.669], [-4.884, 4.623, 7.595], [-1.618, -0.943, 7.675], [-6.47, 1.869, 7.5], [-1.65, 5.411, 9.049], [-3.386, -0.033, 8.325], [-4.87, 2.725, 8.319], [-4.843, -2.787, 8.275], [-1.596, 2.794, 8.357], [-2.073, 7.248, 9.666], [-3.871, 6.835, 10.255], [-0.613, 0.816, 10.247], [-4.534, 2.968, 10.268], [-4.083, 0.263, 10.237], [-1.314, 3.28, 10.252], [-5.008, -2.852, 10.248], [-6.67, 1.338, 10.4], [-2.368, 0.355, 11.299], [-5.412, 4.409, 11.317], [-7.409, -0.509, 11.047], [-2.909, 3.232, 11.496], [-4.714, -1.241, 11.455], [-7.575, 2.589, 11.67], [-6.657, -3.266, 11.721], [-5.036, 1.446, 11.737], [-3.28, 6.123, 12.183], [-2.584, 1.939, 13.454], [-4.147, 3.821, 13.505], [-4.223, -2.663, 13.458], [-0.926, 0.096, 13.536], [-5.865, -0.849, 13.394], [-7.417, 1.047, 13.492], [-1.752, 4.22, 13.407], [-3.443, -0.383, 13.444], [-6.548, 3.403, 13.55], [-4.988, 1.535, 14.797], [-6.649, -3.212, 14.78], [-3.439, 6.203, 15.027], [-2.345, 0.55, 15.358], [-5.526, 4.34, 15.389], [-7.194, -0.392, 15.336], [-7.699, 2.41, 15.835], [-2.808, 3.384, 15.827], [-4.566, -1.254, 15.74], [-3.686, 1.079, 17.233], [-5.31, -3.645, 17.245], [-2.033, 5.71, 17.214], [-2.056, -0.806, 17.3], [-5.28, 2.919, 17.254], [-6.919, -1.773, 17.225], [-1.239, 1.516, 17.223], [-4.487, 5.265, 17.308], [-6.107, 0.61, 17.219], [-7.734, 2.45, 18.74], [-2.921, 3.367, 18.755], [-4.519, -1.209, 18.492], [-5.045, 1.52, 19.17], [-6.682, -3.16, 19.148], [-3.245, 6.15, 19.141], [-2.324, 0.588, 19.591], [-5.65, 4.374, 19.562], [-7.239, -0.384, 19.522]]}}], "notes_on_the_results": {"notes": ["in cell 1 one or more of the contact's atoms have at least four O neighbours, as in their oxide, which the mixed layer's thickness can miss; the barrier is that of this reacted interface", "in cell 1 the two interfaces together hold much more O than the semiconductor's formula gives, as the search could add and remove atoms; a real contact with less O to draw on could have another barrier", "the relaxation of cell 1 stopped before it had settled, so those values aren't a fully relaxed interface's", "at electron barriers under 0.37 eV the Fermi level is inside r²SCAN's own conduction band, whose electrons may hold the barrier up", "a negative interface energy may mean that the two crystals gain by reacting, or may come from where a free chemical potential was put in its range. The barrier is that of the arrangements found, and another search could give a different one", "the search could add or remove atoms at the chemical potentials given, as if from a reservoir, and the interface energy includes what that gained; had the two crystals been their only source, with pure elements left over, the same cells would give 1.10 J/m², or less if those elements reacted in turn"]}, "run_times": ["structure search with the learned potential PET-MAD (183 atoms): 852 s on 16 vCPUs (AMD EPYC).", "r²SCAN relaxation in our DFT code (183 atoms): 6,032 s on 16 vCPUs (AMD EPYC).", "r²SCAN single point in our DFT code (183 atoms): 4,198 s on 60 vCPUs (Intel Xeon)."]}